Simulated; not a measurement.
{"formula": "ScMgGe", "space_group": "Pnma", "property": "electric field gradients and quadrupole couplings", "method": {"name": "r²SCAN", "program": "dft", "known_error": "In our tests on 74 crystals, none a known magnet or with a U, 83 quadrupole couplings lay typically 10% from the measured ones, but small ones can be far off, and in four salts with nearly degenerate d orbitals Fe's Mössbauer splittings were mostly 1.6 to 3 times too large."}, "notes": ["The gradients are for atoms at rest. Vzz is the tensor's principal value of largest size. A coupling is the size of eQVzz/h, for the isotope's tabulated quadrupole moment Q (Stone, IAEA, INDC(NDS)-0833, 2021).", "The gradients are those of the magnetic state, whose order, uneven filling of the orbitals or slight distortion can give a site a gradient or an asymmetry that the structure's symmetry forbids. Where it makes a site's atoms differ, the largest is given. An NQR line leaves out the hyperfine field of that order, which would split it."], "caution": "Some of these results are doubtful; see the notes after them.", "values": {"sites": {"Sc": {"Vzz_1e21_V_per_m2": -0.76, "asymmetry": 0.16, "Vzz_axis": "at 46° to its shortest bond (to Ge)", "isotope": "45Sc", "quadrupole_coupling_size_MHz": 4.02, "highest_NQR_line_MHz": 0.858}, "Mg": {"Vzz_1e21_V_per_m2": -0.31, "asymmetry": 0.99, "isotope": "25Mg", "quadrupole_coupling_size_MHz": 1.49, "highest_NQR_line_MHz": 0.394}, "Ge": {"Vzz_1e21_V_per_m2": 6.07, "asymmetry": 0.26, "isotope": "73Ge", "quadrupole_coupling_size_MHz": 28.8, "highest_NQR_line_MHz": 4.77}}}, "structure": {"cell": {"a": 6.858, "b": 4.082, "c": 8.367}, "sites": [["Sc", "4c", 0.0347, 0.25, 0.1707], ["Mg", "4c", 0.1435, 0.25, 0.5599], ["Ge", "4c", 0.251, 0.25, 0.8701]], "relaxed_in": "r²SCAN", "starting_structure": "a calculated one from the Alexandria database"}, "ground_state": {"method": "r²SCAN", "program": "dft", "energy_above_hull_meV_per_atom": 33, "magnetic_order": "ferromagnetic"}, "notes_on_the_results": {"notes": ["At Mg and Ge, a coarser mesh of k-points may change the gradient by up to a quarter, or by 0.04 × 10²¹ V/m² where it is small.", "Where the asymmetry is near 1, Vzz's sign and axis say little.", "The remaining notes are on the crystal's structure and ground state.", "DFT often gives a metal weak moments that the real one lacks, so this one's may not be real."]}, "run_times": {"this_property": ["r²SCAN single point with electric field gradients, 2 runs (12 atoms, spin-polarised): 43 s (360 k-points) and 71 s (840 k-points) on 16 vCPUs (AMD EPYC)."]}}